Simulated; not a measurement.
{"material": "amorphous SiO₂/largely crystalline HfO₂ with an oxide layer of 50% Ba and 50% Li", "family": "dipole layers between amorphous silica and largely crystalline hafnia", "design": {"dopant": "Li", "codopant": "Ba", "share": 50}, "added_cations_1e14_per_cm2": {"Ba": 3.63, "Li": 3.63}, "method": "Learned potentials made this structure. NEP89 quenched the two films, and PET-MAD relaxed them, and then, with every mass set to 25 u, melted the middle of the stack at 5000 K, held it at 3200 K for 4.5 ps, cooled it to 1400 K in 9 ps and then to 100 K, and relaxed it. r²SCAN at 500 eV (PAW, Γ point, dipole correction) then relaxed it for up to 12 steps, towards 0.12 eV/Å. Atoms tagged 0 stayed where the potentials put them, and those tagged 2 moved as one body. The undoped stacks' and crystalline oxides' values were calculated beforehand in the DFT code, with the same PAW files. A threshold shift is the vacuum step of a blank, which is the same stack with a layer of HfO₂, less this stack's.", "check_against_measurements": "This method missed its check: for six elements, differences between mean shifts were 0.32 V off, where 0.25 was allowed and predicting no change gives 0.44. That supports a large change's direction, and not its size. The other quantities are unchecked. No measured shift was compared for Ba. No measured shift was compared for Li.", "limits": "There is no silicon channel, gate metal or fixed charge, and the layer was put at the interface by hand. The potentials have no explicit long-range electrostatics. PET-MAD's energies favour large dipoles more than r²SCAN's do, so it probably exaggerates differences between layers. The slab's free faces can set its gap. The melt's height is fixed by an assumed volume for each oxide, which the added thickness mostly repeats.", "note": "This is one small glass. Its step scatters from glass to glass by 0.6 to 1.2 V, depending on the layer, so only the mean of many is a prediction. A state's shares are as the DFT code divides it among the atoms, and another division would give other shares.", "zero_of_the_shifts": "The blank only adds HfO₂ to HfO₂, which should shift nothing, yet its vacuum step lies 0.26 ± 0.05 V from that of the stack with no layer, for an unknown cause. So the zero of these shifts is unsure by about that much, and those from the blank were mostly more negative than the measured ones.", "threshold_shift_of_all_cells_V": {"mean": -1.158, "standard_error": 0.077, "cells": 126, "mean_from_the_stack_with_no_layer": -0.893}, "r2SCAN": {"vacuum_step_hafnia_less_silica_eV": -0.413, "slab_gap_eV": 4.506, "highest_filled_state_shares": {"O": 0.91, "Si": 0.0, "Hf": 0.04, "Li": 0.01, "Ba": 0.04}, "lowest_empty_state_shares": {"O": 0.6, "Si": 0.13, "Hf": 0.18, "Li": 0.04, "Ba": 0.05}, "threshold_shift_V": -1.231, "largest_force_left_eV_per_angstrom": 0.917, "dopants": {"Ba": {"effective_coordination_number": 5.6, "oxygen_bond_angstrom": 2.704, "share_of_its_oxygens_on_Si": 0.7, "share_of_its_oxygens_on_Hf": 0.45}, "Li": {"effective_coordination_number": 3.22, "oxygen_bond_angstrom": 1.946, "share_of_its_oxygens_on_Si": 0.82, "share_of_its_oxygens_on_Hf": 0.18}}, "Si_O_Si_bridges": 42, "oxygens_on_one_Si": 12, "O_O_bonds": 0}, "structure_from_the_learned_potentials": {"cell_angstrom": [10.5, 10.5, 28.0], "elements": "O Si Si O O Si Si O O Si O O Si O O O O O Si O O O O O O O O O Si O O Si O O O Si Si O O O Si O O O Si O O Si O O Si Si Si O Si O O O O Si O O Si Si Si O Si Si O O O O O O Hf O Hf Hf O O O O Hf Hf O Hf O O O O O O Hf Hf O O Hf Hf O O Hf O O Hf Hf O O O O Hf Hf O O Hf O O Hf O O O O O Hf O O Hf O Hf O Hf O O O O Hf O O O Hf O O O O Hf Li O Ba Li O O Ba Ba Li O Li O Ba O", "tags": "01110100000101101000111101010101000000001111011110100011100101011101100111221122212122111222121122112212222111121121112212121211122222121122112111111111111111", "positions_angstrom": [[0.079, 10.281, 7.41], [9.531, 2.561, 13.156], [6.91, 6.226, 10.06], [10.302, 3.382, 11.92], [1.404, 2.57, 7.206], [6.742, 3.404, 8.815], [5.028, 10.358, 6.774], [2.867, 2.865, 5.096], [10.083, 4.404, 7.429], [9.795, 4.608, 5.818], [2.537, 8.238, 8.178], [8.531, 6.77, 9.924], [1.362, 2.436, 5.584], [4.361, 1.94, 17.254], [6.944, 8.918, 17.026], [9.0, 10.304, 5.25], [8.931, 8.719, 11.676], [5.268, 10.115, 8.353], [1.043, 3.939, 8.006], [8.203, 4.44, 5.467], [8.482, 9.205, 8.904], [3.717, 6.22, 11.769], [9.534, 0.857, 9.872], [4.181, 0.744, 10.534], [4.459, 1.349, 6.47], [4.105, 1.13, 13.088], [0.972, 0.906, 5.194], [6.867, 0.529, 10.341], [0.024, 10.211, 5.772], [2.031, 1.9, 11.424], [4.045, 9.175, 6.241], [7.228, 9.075, 15.364], [6.815, 3.069, 7.25], [0.403, 8.743, 5.251], [2.076, 5.134, 7.611], [9.358, 0.05, 8.462], [3.682, 5.298, 7.833], [0.218, 3.483, 5.057], [10.279, 6.094, 5.368], [7.656, 1.917, 5.131], [3.623, 4.768, 11.022], [2.96, 8.634, 11.75], [6.696, 5.654, 11.525], [0.887, 3.451, 9.512], [0.621, 7.326, 5.991], [3.896, 5.089, 9.445], [5.995, 9.391, 14.402], [5.45, 0.83, 9.567], [7.926, 2.884, 9.813], [2.228, 7.192, 5.78], [3.678, 1.796, 11.715], [4.264, 2.882, 5.942], [7.805, 0.562, 5.996], [8.265, 0.832, 7.541], [8.18, 1.5, 10.608], [6.678, 4.996, 8.961], [5.988, 7.476, 9.681], [6.435, 10.212, 5.992], [4.238, 3.925, 7.199], [2.285, 7.166, 11.688], [4.31, 6.599, 7.079], [0.19, 8.69, 9.79], [3.308, 7.849, 6.789], [1.156, 3.251, 11.083], [1.17, 7.725, 8.901], [5.5, 2.378, 9.138], [7.058, 3.302, 5.679], [9.089, 8.286, 10.166], [1.717, 6.787, 10.118], [5.545, 3.432, 5.062], [0.199, 7.421, 7.576], [8.44, 1.641, 12.205], [9.665, 7.174, 19.183], [9.692, 3.787, 19.257], [4.189, 3.742, 21.417], [0.307, 3.745, 22.891], [5.794, 8.996, 18.788], [3.097, 7.279, 17.763], [5.604, 5.497, 20.934], [3.074, 5.492, 21.129], [2.748, 0.241, 22.94], [4.453, 0.264, 19.289], [6.852, 1.991, 22.517], [0.537, 5.526, 18.743], [8.326, 5.492, 21.129], [6.853, 8.99, 22.517], [1.716, 0.2, 19.21], [6.944, 0.249, 18.855], [8.766, 3.644, 14.047], [7.998, 7.24, 22.941], [5.558, 3.745, 22.889], [5.601, 1.995, 20.932], [3.13, 3.741, 17.287], [1.604, 8.99, 22.519], [8.105, 10.481, 15.458], [9.67, 5.465, 17.172], [1.603, 5.491, 22.52], [4.19, 7.242, 21.418], [1.803, 1.633, 17.138], [9.508, 9.009, 17.41], [1.603, 1.991, 22.517], [0.307, 0.245, 22.89], [7.117, 2.16, 17.113], [9.44, 3.742, 21.417], [9.439, 7.244, 21.417], [0.306, 7.246, 22.893], [0.352, 1.996, 20.934], [1.67, 3.739, 18.718], [9.628, 2.048, 17.311], [8.348, 7.194, 17.438], [5.775, 5.459, 18.782], [3.076, 8.991, 21.129], [8.103, 7.679, 15.271], [8.364, 3.768, 17.676], [7.998, 0.241, 22.94], [9.699, 0.284, 19.234], [8.438, 0.343, 17.472], [4.469, 3.719, 19.227], [2.748, 7.239, 22.942], [3.075, 1.994, 21.128], [7.167, 5.409, 17.217], [8.325, 8.992, 21.129], [3.079, 0.177, 17.755], [2.749, 3.741, 22.943], [1.699, 7.248, 19.191], [9.439, 0.243, 21.416], [1.83, 5.795, 17.11], [5.762, 2.038, 18.764], [1.877, 8.973, 17.281], [4.188, 0.243, 21.416], [5.556, 0.246, 22.89], [0.354, 5.496, 20.935], [8.325, 1.993, 21.127], [5.556, 7.245, 22.893], [0.477, 8.983, 18.817], [0.353, 8.995, 20.933], [2.511, 3.612, 15.468], [4.336, 8.984, 17.385], [6.854, 5.491, 22.519], [5.604, 8.995, 20.934], [4.452, 7.235, 19.302], [6.982, 3.732, 19.125], [7.999, 3.741, 22.942], [0.565, 1.952, 18.773], [4.502, 9.679, 13.195], [6.947, 7.268, 18.93], [0.609, 9.928, 12.426], [1.295, 2.048, 15.338], [0.1, 1.616, 13.872], [2.079, 4.488, 11.491], [0.906, 5.254, 14.761], [6.255, 1.689, 14.56], [6.647, 8.784, 8.707], [4.327, 5.518, 17.336], [4.557, 7.774, 10.774], [1.135, 6.979, 12.791], [8.434, 6.284, 13.016], [4.3, 3.34, 11.493]]}, "structure_after_r2SCAN": {"cell_angstrom": [10.5, 10.5, 28.0], "elements": "O Si Si O O Si Si O O Si O O Si O O O O O Si O O O O O O O O O Si O O Si O O O Si Si O O O Si O O O Si O O Si O O Si Si Si O Si O O O O Si O O Si Si Si O Si Si O O O O O O Hf O Hf Hf O O O O Hf Hf O Hf O O O O O O Hf Hf O O Hf Hf O O Hf O O Hf Hf O O O O Hf Hf O O Hf O O Hf O O O O O Hf O O Hf O Hf O Hf O O O O Hf O O O Hf O O O O Hf Li O Ba Li O O Ba Ba Li O Li O Ba O", "tags": "01110100000101101000111101010101000000001111011110100011100101011101100111221122212122111222121122112212222111121121112212121211122222121122112111111111111111", "positions_angstrom": [[0.079, 10.281, 7.41], [9.651, 2.394, 13.081], [6.884, 6.241, 9.943], [10.292, 3.427, 11.9], [1.404, 2.57, 7.206], [6.702, 3.399, 8.807], [5.028, 10.358, 6.774], [2.867, 2.865, 5.096], [10.083, 4.404, 7.429], [9.795, 4.608, 5.818], [2.537, 8.238, 8.178], [8.524, 6.733, 9.846], [1.362, 2.436, 5.584], [4.735, 1.822, 16.26], [7.272, 9.001, 16.106], [9.0, 10.304, 5.25], [8.876, 8.603, 11.67], [5.268, 10.115, 8.353], [1.043, 3.939, 8.006], [8.203, 4.44, 5.467], [8.492, 9.208, 8.909], [3.732, 6.089, 11.8], [9.56, 0.903, 9.82], [4.26, 0.637, 10.607], [4.459, 1.349, 6.47], [3.637, 1.075, 13.102], [0.972, 0.906, 5.194], [6.896, 0.538, 10.332], [0.024, 10.211, 5.772], [1.957, 1.835, 11.14], [4.045, 9.175, 6.241], [7.422, 9.102, 14.419], [6.815, 3.069, 7.25], [0.403, 8.743, 5.251], [2.076, 5.134, 7.611], [9.358, 0.05, 8.462], [3.682, 5.298, 7.833], [0.218, 3.483, 5.057], [10.279, 6.094, 5.368], [7.656, 1.917, 5.131], [3.638, 4.676, 11.003], [3.234, 8.552, 11.712], [6.585, 5.693, 11.412], [0.729, 3.49, 9.476], [0.621, 7.326, 5.991], [3.913, 5.024, 9.436], [6.11, 9.418, 13.592], [5.468, 0.8, 9.569], [7.892, 2.918, 9.818], [2.228, 7.192, 5.78], [3.523, 1.705, 11.626], [4.264, 2.882, 5.942], [7.805, 0.562, 5.996], [8.265, 0.832, 7.541], [8.211, 1.504, 10.542], [6.649, 4.995, 8.882], [5.982, 7.502, 9.612], [6.435, 10.212, 5.992], [4.238, 3.925, 7.199], [2.43, 7.192, 11.577], [4.31, 6.599, 7.079], [0.19, 8.63, 9.804], [3.308, 7.849, 6.789], [1.106, 3.203, 10.986], [1.18, 7.719, 8.897], [5.475, 2.348, 9.129], [7.058, 3.302, 5.679], [9.098, 8.259, 10.154], [1.806, 6.767, 10.064], [5.545, 3.432, 5.062], [0.199, 7.421, 7.576], [8.49, 1.633, 12.13], [9.936, 7.153, 18.17], [9.952, 3.754, 18.176], [4.448, 3.676, 20.387], [0.566, 3.679, 21.862], [6.052, 8.946, 17.802], [3.419, 7.205, 16.725], [5.864, 5.431, 19.905], [3.334, 5.426, 20.099], [3.008, 0.175, 21.91], [4.712, 0.179, 18.275], [7.112, 1.925, 21.488], [0.815, 5.443, 17.758], [8.586, 5.426, 20.1], [7.113, 8.925, 21.488], [1.988, 0.116, 18.157], [7.234, 0.181, 17.978], [8.85, 3.399, 14.057], [8.258, 7.175, 21.912], [5.817, 3.679, 21.86], [5.861, 1.929, 19.902], [3.462, 3.698, 16.399], [1.863, 8.924, 21.489], [8.417, 10.424, 14.45], [10.011, 5.484, 16.142], [1.863, 5.425, 21.49], [4.45, 7.176, 20.389], [2.196, 1.683, 16.189], [9.89, 8.948, 16.279], [1.863, 1.925, 21.488], [0.567, 0.179, 21.861], [7.427, 1.972, 16.157], [9.7, 3.676, 20.388], [9.699, 7.178, 20.388], [0.566, 7.181, 21.864], [0.612, 1.93, 19.904], [1.951, 3.669, 17.818], [9.927, 1.911, 16.368], [8.64, 7.15, 16.463], [6.124, 5.403, 17.746], [3.335, 8.925, 20.1], [8.318, 7.711, 14.356], [8.694, 3.68, 16.476], [8.258, 0.175, 21.91], [9.971, 0.154, 18.224], [8.688, 0.259, 16.544], [4.757, 3.649, 18.201], [3.008, 7.173, 21.912], [3.334, 1.928, 20.099], [7.505, 5.403, 16.144], [8.585, 8.927, 20.1], [3.378, 0.122, 16.734], [3.009, 3.675, 21.913], [1.978, 7.208, 18.114], [9.698, 0.177, 20.387], [2.222, 5.578, 16.208], [6.094, 1.961, 17.781], [2.168, 8.926, 16.178], [4.448, 0.177, 20.387], [5.816, 0.18, 21.86], [0.614, 5.431, 19.905], [8.585, 1.927, 20.098], [5.816, 7.179, 21.863], [0.781, 8.918, 17.775], [0.613, 8.929, 19.904], [3.184, 3.532, 14.499], [4.634, 8.921, 16.351], [7.113, 5.425, 21.489], [5.863, 8.929, 19.905], [4.718, 7.194, 18.279], [7.269, 3.678, 17.971], [8.259, 3.675, 21.912], [0.861, 1.902, 17.77], [4.333, 9.665, 12.83], [7.223, 7.218, 17.911], [0.192, 9.382, 13.432], [2.276, 1.865, 14.265], [0.384, 1.559, 13.588], [2.071, 4.405, 11.403], [1.266, 4.886, 13.976], [6.222, 1.75, 13.824], [6.658, 8.784, 8.637], [4.695, 5.483, 16.331], [5.042, 7.512, 11.307], [1.233, 7.025, 12.635], [8.64, 5.855, 12.651], [4.266, 3.212, 11.459]]}, "run_times": ["melt and quench of 2 cells with the learned potential PET-MAD, 64 runs (158 atoms): 1,966 to 4,964 s each on 4 vCPUs (AMD EPYC, Intel Xeon).", "r²SCAN relaxation, 126 runs (158 atoms): 101 to 1,729 s each on 16 vCPUs (AMD EPYC, Intel Xeon).", "HSE06 single point, 4 runs (158 atoms): 410 to 620 s each on 16 vCPUs (AMD EPYC)."]}